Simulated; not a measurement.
{"formula": "Hf3Rh4Zn", "space_group": "P4/mmm", "property": "orbital make-up of the electronic states", "method": {"name": "r²SCAN, with Löwdin's projections of the states", "program": "our DFT code", "known_error": "In our tests on 61 crystals, our DFT code and VASP agreed within 0.05 eV on a centre and 1 point on a share nine times in ten, but another choice of orbitals often changes a share by 10 to 60% of itself, and typically moves a centre by 0.1 eV, or by 0.3 for an early metal's d and 0.7 for a metal's p."}, "notes": ["Our DFT code projects the states on free atoms' orbitals, made orthogonal by Löwdin's method, and our own script averages over energy, so counts and shares are approximate.", "A shell's centre is the mean energy of the middle 80% of its filled states, over all its element's atoms, and its marks are the means around their 10% and 90% points. Its count includes its share of the bonds, so a formally empty shell has one too.", "In our tests against measurement (in arXiv:1505.05245 and arXiv:2007.11150), r²SCAN put the d states of Zn and Cd 1.6 to 3.2 eV too high.", "Energies are from the Fermi level, and states are counted down to −12 eV, or −17 for Hf 5d and Zn 3d. A shell may have gaps between its marks, so its centre is a mean and needn't be a level. Weight in a distant band can pull a mark far out, and the centre too.", "Densities of states are of both spins, and are converged to about 5%, except beside narrow peaks and in dips. Those at the Fermi level are averaged over about 0.1 eV, so beside a steep edge they take in its tail.", "The rest of the states lies in shells that aren't named, such as most elements' outer s, or in no orbital, as between the atoms. Most metals' empty p shells aren't projected on, so their neighbours' counts and shares take in part of that weight.", "These states are calculated without spin–orbit coupling, which would split Hf 5d."], "values": {"filled_shells": {"Hf 5d": {"electrons_per_atom": 2.9, "centre_eV": -3.49, "lower_mark_eV": -5.4, "upper_mark_eV": -0.9}, "Rh 4d": {"electrons_per_atom": 8.4, "centre_eV": -3.34, "lower_mark_eV": -4.9, "upper_mark_eV": -1.8}, "Zn 3d": {"electrons_per_atom": 10.0, "centre_eV": -7.39, "lower_mark_eV": -7.5, "upper_mark_eV": -7.0}}, "states_at_the_fermi_level_per_eV_per_atom": 0.61, "mean_states_per_eV_per_atom_in_ranges_from_the_fermi_level": {"−1.5 to 0 eV": 0.35, "−0.3 to 0 eV": 0.59, "0 to 0.3 eV": 0.61, "0 to 1.5 eV": 0.86}, "shares_at_the_fermi_level_percent": {"Rh 4d": 45, "Hf 5d": 34, "the rest": 21}, "states_at_the_fermi_level_per_eV_per_atom_of_its_element": {"Hf 5d": 0.56, "Rh 4d": 0.55, "Zn 3d": 0.006}}, "structure": {"cell": {"a": 4.568, "c": 6.234}, "sites": [["Hf", "1a", 0, 0, 0], ["Hf", "1b", 0, 0, 0.5], ["Hf", "1c", 0.5, 0.5, 0], ["Rh", "4i", 0, 0.5, 0.2492], ["Zn", "1d", 0.5, 0.5, 0.5]], "relaxed_in": "r²SCAN", "starting_structure": "a calculated one from the Alexandria database"}, "ground_state": {"method": "r²SCAN", "program": "our DFT code", "energy_above_hull_meV_per_atom": 58, "magnetic_order": "none"}, "notes_on_the_results": {"notes": ["Within 1.5 eV of the Fermi level the density of states, per eV and atom and averaged over about 0.1 eV, is highest (1.02) at +0.75 eV. Within 1.5 eV of the Fermi level it is lowest (0.17) at −0.65 eV."]}, "run_times": {"this_property": ["Our DFT code, r²SCAN single point with density of states (8 atoms, 384 k-points, 2,475-point k-mesh for the density of states): 21 s on 16 vCPUs (AMD EPYC)."]}}